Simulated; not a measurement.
{"formula": "C2H6O6P2Pu", "space_group": "P2_1/c", "property": "magnetic ordering temperature, exchange couplings and magnons", "method": {"name": "r²SCAN+rVV10 fit to collinear orders' energies, with a classical Monte Carlo", "program": "The DFT code and UppASD 6.0.2", "known_error": "Our tests had too few crystals with such spins to give its error."}, "notes": ["These values belong to the calculated collinear order, which may well not be the real one, and another order would have others.", "The couplings are from the energies of collinear orders, with the relaxed crystal held. 14 runs were made, in cells of up to 136 atoms. The k-meshes have 8 to 16 points.", "The Curie–Weiss temperature is much rougher than an ordering temperature, and can have the wrong sign where couplings compete.", "With the same couplings, quantum spins S would have mean-field and Curie–Weiss temperatures (S + 1)/S times as large as these classical ones.", "The remaining notes are on the crystal's structure and ground state.", "A partly filled 5f shell has several states in r²SCAN, and a calculation can end in one that is up to 0.1 eV per atom above the lowest, with another gap and another ranking of the magnetic orders.", "r²SCAN puts the filled 5f levels of plutonium too high and the empty ones too low, so the real gap may be much wider than r²SCAN's.", "r²SCAN+rVV10 can choose the wrong magnetic order, or give one to a crystal that really has none."], "caution": "Some of these results are doubtful; see the notes after them.", "structure": {"cell": {"a": 7.982, "b": 10.552, "c": 9.356, "beta": 93.16}, "sites": [["Pu", "4e", 0.0887, 0.0994, 0.2712], ["H", "4e", 0.3467, 0.682, 0.9437], ["H", "4e", 0.3629, 0.0436, 0.8436], ["H", "4e", 0.367, 0.5741, 0.2083], ["H", "4e", 0.4498, 0.7583, 0.6029], ["H", "4e", 0.4452, 0.6668, 0.4449], ["H", "4e", 0.4897, 0.5547, 0.7914], ["C", "4e", 0.3734, 0.7327, 0.5071], ["C", "4e", 0.3832, 0.0265, 0.7308], ["P", "4e", 0.1795, 0.6628, 0.5522], ["P", "4e", 0.2323, 0.1155, 0.6258], ["O", "4e", 0.0562, 0.0647, 0.6523], ["O", "4e", 0.0737, 0.7344, 0.1195], ["O", "4e", 0.0923, 0.612, 0.414], ["O", "4e", 0.2208, 0.5539, 0.6571], ["O", "4e", 0.2487, 0.2545, 0.6742], ["O", "4e", 0.2669, 0.1015, 0.4667]], "relaxed_in": "r²SCAN+rVV10", "starting_structure": "a measured one from the Crystallography Open Database"}, "values": {"curie_temperature_K": null}, "ground_state": {"method": "r²SCAN+rVV10", "program": "dft", "energy_above_hull_meV_per_atom": 35, "magnetic_order": "ferromagnetic", "kind_of_order_is_decided_in_this_method": false}, "notes_on_the_results": {"notes": ["Because of the f moments of Pu, none of the figures below is given as a value.", "They are fitted to E = −Σ J e·e over pairs of unit vectors, so a positive J favours parallel spins. There are 7 couplings, out to 8.4 Å, which take in those of longer bonds. Of the couplings, 3 are too small to tell from none, and taken as none. The fit misses the energies by 0.00 meV per spin, where those energies span 1.6 meV per spin. The spins are Pu 4.0 μB, by the orders' net moments. Spin–orbit coupling is left out, and the functional describes the f moments of Pu badly, so what follows may be far from the truth.", "The chief couplings in meV, each with the first atom's number of such neighbours: Pu–Pu +0.18 (1 at 5.04 Å), +0.25 (2 at 5.47 Å), +0.04 (1 at 5.60 Å), +0.56 (2 at 5.66 Å).", "All of one atom's couplings add up to: Pu +1.83 meV.", "In the model this order is stable against every small turn, so no spiral, canting or other order lies lower.", "In a classical Monte Carlo (UppASD) it orders at 3.0 K, against 7.1 K in mean field. In one direction its order has next to no stiffness, since its layers or chains are hardly coupled or since couplings cancel, and a lone layer or chain of such spins never quite orders. So the Monte Carlo's figure is only an estimate: the temperature at which the order spreads across the finite sample that was simulated, or across one of its layers. Whether and where the real crystal orders would depend on its anisotropy and on quantum fluctuations, which are left out. The Curie–Weiss temperature is +7.1 K for these classical spins.", "Magnons, by UppASD's linear spin-wave theory without anisotropy: their band is 1.6 meV wide, and some spins twist almost freely, at least in one direction, so no stiffness is given for the long waves.", "The remaining notes are on the crystal's structure and ground state.", "The ground state's moments on plutonium are the spins alone, without the orbital moments that spin–orbit coupling brings. The real moments on plutonium, and their order, may be quite different, or they may vanish.", "The magnetic order is undecided, since the lowest states are too close to rank with confidence."]}, "run_times": {"this_property": ["r²SCAN+rVV10 single point, 14 runs (spin-polarised): from 2.3 min (68 atoms, 16 k-points) to 8.5 min (136 atoms, 8 k-points) on 16 vCPUs (AMD EPYC), summing to 81 min.", "UppASD, classical Heisenberg Monte Carlo temperature scan with the model's ground state and spin waves (4 spins and 12 couplings per cell, supercells of some thousands of spins): 34 s on 16 vCPUs (AMD EPYC).", "Together these used 22 vCPU-hours."]}}